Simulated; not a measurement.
{"formula": "Mg3Rh2Zn4", "space_group": "C2/m", "property": "electric field gradients and quadrupole couplings", "method": {"name": "r²SCAN", "program": "dft", "known_error": "In our tests on 74 crystals, 83 quadrupole couplings of various elements lay typically 10% from the measured ones, and within 25% four times in five, though small ones can be far off."}, "notes": ["The gradients are for atoms at rest. Vzz is the tensor's principal value of largest size. A coupling is the size of eQVzz/h, for the isotope's tabulated quadrupole moment Q (Stone, IAEA, INDC(NDS)-0833, 2021). A site's number counts its element's sites in the structure's order."], "caution": "Some of these results are doubtful; see the notes after them.", "structure": {"cell": {"a": 8.97, "b": 3.872, "c": 8.292, "beta": 111.71}, "sites": [["Mg", "2a", 0, 0, 0], ["Mg", "4i", 0.3212, 0, 0.4287], ["Rh", "4i", 0.3475, 0, 0.7861], ["Zn", "4i", 0.0115, 0, 0.6778], ["Zn", "4i", 0.3304, 0, 0.107]], "relaxed_in": "r²SCAN", "starting_structure": "a calculated one from the Alexandria database"}, "values": {"sites": {"Mg1": {"Vzz_1e21_V_per_m2": 1.95, "asymmetry": 0.12, "isotope": "25Mg", "quadrupole_coupling_size_MHz": 9.37, "highest_NQR_line_MHz": 2.8}, "Mg2": {"Vzz_1e21_V_per_m2": 1.25, "asymmetry": 0.64, "isotope": "25Mg", "quadrupole_coupling_size_MHz": 6.03, "highest_NQR_line_MHz": 1.69}, "Rh": {"Vzz_1e21_V_per_m2": -4.7, "asymmetry": 0.28}, "Zn1": {"Vzz_1e21_V_per_m2": 4.35, "asymmetry": 0.91, "Vzz_axis": "at 49° to its shortest bond (to Zn)", "isotope": "67Zn", "quadrupole_coupling_size_MHz": 12.8, "highest_NQR_line_MHz": 3.45}, "Zn2": {"Vzz_1e21_V_per_m2": -4.25, "asymmetry": 0.15, "Vzz_axis": "at 84° to its shortest bond (to Zn)", "isotope": "67Zn", "quadrupole_coupling_size_MHz": 12.5, "highest_NQR_line_MHz": 3.75}}}, "ground_state": {"method": "r²SCAN", "program": "dft", "energy_above_hull_meV_per_atom": 63, "magnetic_order": "none"}, "notes_on_the_results": {"notes": ["At Mg1, Mg2 and Rh, a coarser mesh of k-points may change the gradient by up to a quarter, or by 0.04 × 10²¹ V/m² where it is small.", "Where the asymmetry is near 1, Vzz's sign and axis say little."]}, "run_times": {"this_property": ["r²SCAN single point with electric field gradients, 2 runs (9 atoms): 24 s (1,512 k-points) and 38 s (3,267 k-points) on 16 vCPUs (AMD EPYC)."]}}